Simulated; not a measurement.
{"formula": "Pd2S3", "space_group": "Cmcm", "property": "Bader charges", "method": {"name": "r²SCAN+rVV10, with Bader's analysis of the density", "program": "our DFT code", "known_error": "In our tests on over 100 crystals, our DFT code's and VASP's mean charges of an element differed by 0.01 e in the median, and by about 0.3 e at most, in perchlorates, where our DFT code's match a calculation with all the electrons."}, "notes": ["Sites are numbered by element in the order of the structure's list, and are given only where an element's atoms differ by 0.05 e or more.", "A Bader charge is not an oxidation state: in a salt it's usually smaller, and in an alloy it also counts how the atoms share the space.", "Our own script averages the atoms' charges, and gives any maximum of the density on a bond between two like atoms of a non-metal or metalloid to those atoms."], "caution": "The crystal's structure or ground state is in some doubt; see the notes after the results.", "values": {"mean_charges_e": {"Pd": 0.34, "S": -0.23}, "charges_of_unlike_sites_e": {"S1": -0.39, "S2": -0.14}, "mean_basin_volumes_Å3": {"Pd": 17.1, "S": 21.9}}, "structure": {"cell": {"a": 5.87, "b": 11.967, "c": 5.685}, "sites": [["Pd", "8d", 0.25, 0.25, 0], ["S", "4c", 0, 0.1435, 0.25], ["S", "8g", 0.1769, 0.4004, 0.25]], "relaxed_in": "r²SCAN+rVV10", "starting_structure": "a calculated one from the Open Quantum Materials Database"}, "ground_state": {"method": "r²SCAN+rVV10", "program": "our DFT code", "energy_above_hull_meV_per_atom": 74, "magnetic_order": "none"}, "notes_on_the_results": {"notes": ["The remaining notes are on the crystal's structure and ground state.", "In r²SCAN+rVV10, a gap as narrow as this crystal's is often half the real one, or less."]}, "run_times": {"this_property": ["Our DFT code, r²SCAN+rVV10 single point with Bader charges (10 atoms, 200 k-points): 28 s on 4 vCPUs (AMD EPYC)."]}}